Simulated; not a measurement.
{"formula": "Th(HSO4)2(SO4)", "space_group": "P-1", "property": "dielectric response", "method": {"name": "r²SCAN perturbation theory, at 0 K", "program": "dft"}, "notes": ["Any group that turns in the real crystal, and would add to the static permittivity, is held here in one orientation.", "The indices and the reflectance, at normal incidence, hold well below the gap and above the vibrations, and the polarisability is by Clausius and Mossotti's relation. A single permittivity is a mean over directions, and the single index and the reflectance follow from the mean electronic permittivity. The principal indices are listed lowest first, and the birefringence is their spread.", "Tensors have x along a and y in the plane of a and b, and a Born tensor is that of the atom at its site's listed position, with a row for each direction of the field. An element's sites are numbered in the structure's order.", "The listed frequencies are harmonic, at Γ and transverse, with each degenerate set given once. Stability away from Γ wasn't calculated.", "The values leave out spin–orbit coupling.", "The remaining notes are on the crystal's structure and ground state.", "The gap in r²SCAN is typically 20 to 30% too narrow, by our tests.", "With spin–orbit coupling a gap in r²SCAN is usually too narrow, so it needn't be nearer the real one than the gap without."], "caution": "Some of these results are doubtful; see the notes after them.", "values": {"static_permittivity": 8.38, "electronic_permittivity": 2.68, "ionic_permittivity": 5.7, "refractive_index": 1.64, "principal_refractive_indices": [1.615, 1.623, 1.676], "birefringence": 0.062, "reflectance_below_the_gap": 0.059, "electronic_polarisability_Å3_per_formula_unit": 19.5, "static_permittivity_tensor": [[9.77, -0.4, 0.28], [-0.4, 8.08, 0.09], [0.28, 0.09, 7.29]], "electronic_permittivity_tensor": [[2.8, -0.03, -0.02], [-0.03, 2.62, 0.02], [-0.02, 0.02, 2.63]], "born_charges_e": [{"site": "Th", "mean": 6.24, "tensor": [[6.96, -0.44, 0.11], [0.48, 5.82, -0.53], [0.13, 0.3, 5.94]]}, {"site": "H1", "mean": 0.62, "tensor": [[0.52, 0.12, -0.19], [-0.01, 0.45, 0.19], [-0.17, 0, 0.89]]}, {"site": "H2", "mean": 0.9, "tensor": [[1.46, -0.5, -0.2], [-0.99, 0.8, 0.24], [-0.3, 0.16, 0.44]]}, {"site": "S1", "mean": 3.77, "tensor": [[4.15, 0.06, 0.22], [-0.16, 3.86, 0.83], [-0.16, 0.41, 3.31]]}, {"site": "S2", "mean": 3.94, "tensor": [[4.1, 0.1, 0.02], [-0.07, 3.05, 0.26], [0.02, -0.18, 4.67]]}, {"site": "S3", "mean": 4.2, "tensor": [[4.39, 0.27, -0.41], [-0.48, 4.61, -0.12], [0.07, -0.63, 3.59]]}, {"site": "O1", "mean": -1.67, "tensor": [[-2.45, 0.78, 0.34], [0.81, -1.49, -0.14], [0.41, -0.11, -1.07]]}, {"site": "O2", "mean": -1.75, "tensor": [[-2.46, -0.5, -1.12], [-0.38, -0.9, -0.27], [-1.18, -0.37, -1.89]]}, {"site": "O3", "mean": -1.91, "tensor": [[-2.75, -0.58, 1.41], [-0.52, -1.29, 0.45], [1.02, 0.39, -1.68]]}, {"site": "O4", "mean": -1.92, "tensor": [[-1.06, 0.2, 0.01], [0.26, -3.72, 0.58], [-0.07, 0.85, -0.98]]}, {"site": "O5", "mean": -1.16, "tensor": [[-0.77, 0.13, 0.18], [0.19, -1.35, -0.56], [0.19, -0.56, -1.36]]}, {"site": "O6", "mean": -1.32, "tensor": [[-1.4, 0.54, -0.13], [0.75, -1.69, 0.29], [0.06, 0.21, -0.88]]}, {"site": "O7", "mean": -1.65, "tensor": [[-0.97, 0.1, -0.09], [0.05, -1.27, 0.74], [-0.07, 0.99, -2.71]]}, {"site": "O8", "mean": -1.57, "tensor": [[-0.98, -0.07, -0.13], [-0.03, -1.47, -1.09], [0.01, -0.8, -2.27]]}, {"site": "O9", "mean": -1.51, "tensor": [[-1.44, 0.28, 0.39], [0.53, -1.51, -0.75], [0.24, -0.46, -1.58]]}, {"site": "O10", "mean": -1.68, "tensor": [[-2.26, -1.1, -0.16], [-1.1, -1.88, -0.24], [-0.15, -0.27, -0.92]]}, {"site": "O11", "mean": -1.67, "tensor": [[-2.31, 0.27, 1.02], [0.23, -0.9, -0.19], [1.06, -0.18, -1.79]]}, {"site": "O12", "mean": -1.86, "tensor": [[-2.73, 0.34, -1.27], [0.43, -1.12, 0.31], [-1.1, 0.26, -1.71]]}], "infrared_active_frequencies_cm-1": [67, 80, 105, 117, 130, 137, 142, 146, 159, 163, 177, 178, 186, 189, 220, 224, 231, 244, 375, 397, 407, 417, 438, 448, 467, 549, 563, 578, 588, 588, 597, 605, 617, 637, 899, 951, 964, 1041, 1045, 1062, 1086, 1109, 1124, 1162, 1178, 1181, 1208, 1310, 1333, 2566, 3550], "permittivity_that_each_adds": [0.08, 0.03, 0.05, 0.11, 0.04, 0.11, 0.62, 1.47, 0.89, 0.44, 0.07, 0.15, 0.15, 0.08, 0.01, 0.04, 0.16, 0.16, 0.05, 0.0, 0.0, 0.0, 0.01, 0.04, 0.08, 0.03, 0.02, 0.01, 0.02, 0.01, 0.01, 0.02, 0.0, 0.01, 0.04, 0.01, 0.01, 0.03, 0.06, 0.06, 0.04, 0.01, 0.12, 0.09, 0.01, 0.07, 0.12, 0.01, 0.0, 0.04, 0.01], "other_optical_frequencies_cm-1": [51, 69, 76, 81, 101, 112, 115, 123, 130, 140, 149, 154, 158, 169, 170, 183, 194, 215, 221, 225, 259, 390, 413, 421, 431, 454, 460, 475, 553, 566, 581, 585, 592, 595, 606, 617, 637, 909, 954, 967, 1039, 1051, 1064, 1079, 1099, 1116, 1150, 1176, 1180, 1219, 1239, 1335, 2563, 3549], "highest_polar_longitudinal_frequency_cm-1": 3561}, "structure": {"cell": {"a": 5.785, "b": 9.04, "c": 9.58, "alpha": 65.08, "beta": 87.75, "gamma": 88.82}, "sites": [["Th", "2i", 0.2461, 0.3244, 0.3239], ["H", "2i", 0.1313, 0.7747, 0.0935], ["H", "2i", 0.4503, 0.1785, 0.7717], ["S", "2i", 0.2501, 0.398, 0.6881], ["S", "2i", 0.2546, 0.6951, 0.925], ["S", "2i", 0.2632, 0.8765, 0.4084], ["O", "2i", 0.0168, 0.4292, 0.7357], ["O", "2i", 0.0593, 0.7109, 0.8282], ["O", "2i", 0.0722, 0.7675, 0.4995], ["O", "2i", 0.1974, 0.0448, 0.379], ["O", "2i", 0.2205, 0.8207, 0.9958], ["O", "2i", 0.286, 0.2155, 0.7887], ["O", "2i", 0.2698, 0.5329, 0.049], ["O", "2i", 0.2691, 0.4294, 0.5261], ["O", "2i", 0.3054, 0.8594, 0.2646], ["O", "2i", 0.4242, 0.4888, 0.7267], ["O", "2i", 0.4682, 0.7499, 0.8328], ["O", "2i", 0.4748, 0.8301, 0.5003]], "relaxed_in": "r²SCAN", "starting_structure": "a calculated one from the Materials Project"}, "ground_state": {"method": "r²SCAN", "program": "dft", "energy_above_hull_meV_per_atom": 0, "magnetic_order": "none"}, "notes_on_the_results": {"notes": ["Of the 5.70 that the ions add to the mean permittivity, 1.47 comes from the vibration at 146 cm⁻¹ (kinetic energy 46% Th and 45% O), 0.89 from that at 159 cm⁻¹ (54% O and 38% Th) and 0.62 from that at 142 cm⁻¹ (63% O and 28% Th). The lowest vibration that adds 0.1 or more is at 117 cm⁻¹ (81% O and 14% S), and adds 0.11. The polar vibrations' mean frequency, weighted by what each adds and taken over inverse squares, is 168 cm⁻¹. That leaves out those under 80 cm⁻¹, which together add only 0.08.", "The lowest optical vibration's kinetic energy is 84% O, and the highest one's 94% H.", "A proton lies in a short hydrogen bond, which harmonic vibrations describe poorly.", "The structure's symmetry forbids piezoelectricity."], "on_the_method": {"known_error": "In our tests against measurements, in r²SCAN, electronic permittivities of main-group and closed-shell compounds were typically 4% too high (65 crystals), and static ones under 20 were 4% off (85, mostly measured at room temperature), but no tested crystal was molecular or hydrogen-bonded."}}, "run_times": {"this_property": ["r²SCAN DFPT Γ-point phonons, permittivity and Born charges with their ground state (36 atoms, 24 k-points, further k-points of its own for the field's response): 2.4 min on 16 vCPUs (Intel Xeon)."]}}